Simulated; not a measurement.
{"formula": "K3Mo2Cl9", "space_group": "P6_3/m", "property": "phonon spectrum", "method": {"name": "harmonic phonons by finite displacements in r²SCAN+U+rVV10", "program": "Our DFT code for the forces and phonopy 4.13 for the interpolation, with our own scripts for the force constants and sums", "known_error": "In our tests of r²SCAN, 11 of 136 crystals with a measured structure had an imaginary mode, and in 7 crystals whose lowest mode was at 20i to 73i cm⁻¹, VASP's lay within 9 cm⁻¹ of it."}, "notes": ["The LO–TO splitting is from Born charges and ε∞ found by perturbation theory in our DFT code with PBEsol+U, on the crystal as relaxed in PBEsol+U, with a U of 4.38 eV on Mo, so the longitudinal modes and the highest frequency are less sure than the rest.", "The zone's boundary is listed only where a wave doubles the cell.", "A negative frequency is an imaginary one.", "The remaining notes are on the crystal's structure and ground state.", "r²SCAN+U+rVV10 can choose the wrong magnetic order, or give one to a crystal that really has none."], "caution": "Some of these results are doubtful; see the notes after them.", "values": {"has_imaginary_modes": null, "highest_frequency_cm-1": 351, "optical_frequencies_at_gamma_cm-1": [7, 7, 31, 31, 33, 33, 34, 38, 54, 57, 63, 63, 65, 65, 67, 71, 83, 85, 86, 86, 88, 88, 88, 90, 90, 90, 90, 95, 100, 100, 100, 104, 104, 110, 120, 120, 124, 124, 126, 130, 131, 144, 144, 150, 150, 154, 156, 156, 156, 156, 158, 163, 163, 164, 164, 164, 166, 203, 203, 203, 203, 245, 256, 260, 260, 261, 261, 288, 288, 313, 313, 319, 319, 322, 322, 326, 328, 328, 346, 348, 349], "frequencies_at_zone_boundary_cm-1": {"A": [-6, -6, -6, -6, 28, 28, 33, 33, 33, 33, 44, 44, 61, 61, 64, 64, 64, 64, 81, 81, 87, 87, 87, 87, 90, 90, 90, 90, 93, 93, 95, 95, 102, 102, 102, 102, 122, 122, 122, 122, 122, 122, 130, 130, 147, 147, 147, 147, 156, 156, 156, 156, 160, 160, 164, 164, 164, 164, 166, 166, 203, 203, 203, 203, 256, 256, 260, 260, 260, 260, 288, 288, 315, 315, 315, 315, 326, 326, 326, 326, 346, 346, 348, 348], "M": [4, 20, 25, 25, 26, 32, 34, 36, 41, 48, 58, 61, 62, 62, 64, 72, 73, 75, 75, 77, 81, 83, 85, 87, 88, 92, 92, 94, 95, 97, 103, 105, 107, 107, 111, 118, 118, 120, 122, 123, 127, 131, 140, 141, 143, 145, 146, 147, 149, 149, 150, 151, 155, 156, 158, 159, 159, 161, 163, 165, 203, 203, 206, 206, 241, 243, 260, 261, 271, 271, 278, 279, 313, 316, 319, 321, 323, 323, 329, 334, 336, 337, 339, 351], "L": [17, 17, 26, 26, 28, 28, 33, 33, 44, 44, 58, 58, 65, 65, 70, 70, 71, 71, 77, 77, 81, 81, 87, 87, 90, 90, 92, 92, 96, 96, 103, 103, 106, 106, 118, 118, 119, 119, 124, 124, 127, 127, 141, 141, 143, 143, 146, 146, 150, 150, 151, 151, 155, 155, 158, 158, 159, 159, 164, 164, 203, 203, 206, 206, 242, 242, 260, 260, 271, 271, 278, 278, 315, 315, 319, 319, 326, 326, 327, 327, 336, 336, 348, 348]}, "dispersion_cm-1": {"(ζ, 0, 0)": {"ζ = 0": [0, 0, 0, 7, 7, 31, 31, 33, 33, 34, 38, 54, 57, 63, 63, 65, 65, 67, 71, 83, 85, 86, 86, 88, 88, 88, 90, 90, 90, 95, 100, 100, 100, 103, 104, 110, 113, 120, 120, 124, 124, 126, 130, 131, 144, 147, 150, 150, 154, 156, 156, 156, 156, 158, 163, 163, 164, 164, 166, 168, 203, 203, 203, 203, 245, 256, 260, 260, 261, 262, 288, 288, 313, 313, 319, 319, 322, 322, 325, 328, 346, 346, 348, 349], "ζ = 1/8*": [-7, 11, 11, 20, 22, 33, 33, 36, 37, 38, 41, 51, 54, 58, 63, 65, 68, 70, 72, 76, 79, 84, 86, 88, 88, 89, 90, 91, 94, 99, 101, 101, 102, 104, 105, 110, 114, 119, 120, 125, 125, 125, 132, 133, 144, 147, 149, 150, 152, 154, 155, 156, 156, 158, 161, 162, 163, 164, 166, 168, 203, 203, 203, 204, 245, 254, 260, 261, 261, 263, 287, 287, 313, 313, 319, 320, 322, 325, 325, 328, 344, 345, 346, 349], "ζ = 1/4*": [5, 14, 19, 26, 32, 32, 37, 41, 44, 44, 47, 53, 53, 54, 61, 69, 71, 72, 72, 73, 76, 83, 86, 87, 88, 88, 91, 93, 94, 96, 101, 104, 105, 109, 110, 111, 117, 119, 120, 123, 126, 127, 136, 138, 143, 147, 147, 149, 150, 151, 154, 155, 155, 159, 159, 160, 161, 162, 165, 167, 203, 203, 204, 205, 243, 249, 260, 261, 265, 265, 284, 284, 313, 314, 319, 321, 323, 324, 328, 331, 340, 342, 342, 350], "ζ = 1/2": [4, 20, 25, 25, 26, 32, 34, 36, 41, 48, 58, 61, 62, 62, 64, 72, 73, 75, 75, 77, 81, 83, 85, 87, 88, 92, 92, 94, 95, 97, 103, 105, 107, 107, 111, 118, 118, 120, 122, 123, 127, 131, 140, 141, 143, 145, 146, 147, 149, 149, 150, 151, 155, 156, 158, 159, 159, 161, 163, 165, 203, 203, 206, 206, 241, 243, 260, 261, 271, 271, 278, 279, 313, 316, 319, 321, 323, 323, 329, 334, 336, 337, 339, 351]}, "(ζ, ζ, 0)": {"ζ = 0": [0, 0, 0, 7, 7, 31, 31, 33, 33, 34, 38, 54, 57, 63, 63, 65, 65, 67, 71, 83, 85, 86, 86, 88, 88, 88, 90, 90, 90, 95, 100, 100, 100, 103, 104, 110, 113, 120, 120, 124, 124, 126, 130, 131, 144, 147, 150, 150, 154, 156, 156, 156, 156, 158, 163, 163, 164, 164, 166, 168, 203, 203, 203, 203, 245, 256, 260, 260, 261, 262, 288, 288, 313, 313, 319, 319, 322, 322, 325, 328, 346, 346, 348, 349], "ζ = 1/12*": [-7, 12, 13, 23, 25, 33, 34, 37, 37, 38, 43, 50, 53, 58, 62, 66, 69, 71, 72, 75, 79, 84, 86, 87, 89, 89, 91, 92, 94, 100, 100, 102, 102, 104, 106, 110, 115, 119, 120, 125, 125, 125, 132, 134, 144, 147, 149, 150, 152, 154, 155, 156, 157, 158, 161, 162, 163, 163, 166, 168, 203, 203, 204, 204, 245, 253, 260, 261, 262, 263, 286, 287, 313, 313, 319, 320, 323, 325, 325, 329, 344, 345, 345, 349], "ζ = 1/3*": [18, 28, 28, 28, 34, 38, 38, 41, 50, 50, 54, 54, 55, 56, 69, 69, 71, 71, 76, 76, 76, 83, 83, 89, 89, 90, 90, 96, 99, 103, 103, 106, 107, 107, 117, 117, 118, 123, 123, 124, 124, 131, 142, 142, 144, 145, 145, 147, 147, 148, 153, 154, 154, 155, 156, 156, 158, 161, 161, 161, 203, 203, 206, 206, 241, 241, 260, 262, 273, 273, 275, 275, 315, 315, 321, 321, 321, 331, 331, 333, 336, 336, 336, 347], "ζ = 1/2": [4, 20, 25, 25, 26, 32, 34, 36, 41, 48, 58, 61, 62, 62, 64, 72, 73, 75, 75, 77, 81, 83, 85, 87, 88, 92, 92, 94, 95, 97, 103, 105, 107, 107, 111, 118, 118, 120, 122, 123, 127, 131, 140, 141, 143, 145, 146, 147, 149, 149, 150, 151, 155, 156, 158, 159, 159, 161, 163, 165, 203, 203, 206, 206, 241, 243, 260, 261, 271, 271, 278, 279, 313, 316, 319, 321, 323, 323, 329, 334, 336, 337, 339, 351]}, "(0, 0, ζ)": {"ζ = 0": [0, 0, 0, 7, 7, 31, 31, 33, 33, 38, 43, 54, 57, 63, 63, 65, 65, 67, 71, 83, 85, 86, 86, 88, 88, 90, 90, 90, 90, 94, 95, 100, 100, 104, 104, 110, 112, 120, 120, 124, 124, 126, 130, 131, 144, 144, 150, 150, 156, 156, 156, 156, 158, 163, 163, 163, 164, 164, 164, 166, 203, 203, 203, 203, 255, 256, 260, 260, 261, 261, 288, 288, 313, 313, 319, 319, 322, 322, 328, 328, 344, 346, 348, 349], "ζ = 1/4*": [-5, -5, 3, 3, 14, 32, 32, 33, 33, 36, 43, 49, 58, 64, 64, 65, 65, 65, 75, 84, 87, 87, 87, 88, 88, 90, 90, 90, 90, 94, 95, 101, 101, 103, 103, 103, 118, 121, 121, 123, 123, 125, 130, 131, 145, 145, 149, 149, 156, 156, 156, 156, 159, 162, 163, 163, 164, 164, 165, 166, 203, 203, 203, 203, 255, 256, 260, 260, 261, 261, 288, 288, 313, 313, 317, 317, 324, 324, 327, 327, 345, 346, 348, 349], "ζ = 11/24*": [-6, -6, -6, -6, 26, 30, 33, 33, 34, 34, 44, 45, 61, 62, 64, 64, 64, 64, 80, 81, 87, 87, 87, 87, 90, 90, 90, 90, 92, 94, 95, 96, 102, 102, 102, 102, 121, 121, 122, 122, 122, 123, 130, 130, 147, 147, 148, 148, 156, 156, 156, 156, 160, 160, 164, 164, 164, 164, 166, 166, 203, 203, 203, 203, 256, 256, 260, 260, 260, 260, 288, 288, 315, 315, 315, 315, 326, 326, 326, 326, 345, 346, 348, 349], "ζ = 1/2": [-6, -6, -6, -6, 28, 28, 33, 33, 33, 33, 44, 44, 61, 61, 64, 64, 64, 64, 81, 81, 87, 87, 87, 87, 90, 90, 90, 90, 93, 93, 95, 95, 102, 102, 102, 102, 122, 122, 122, 122, 122, 122, 130, 130, 147, 147, 147, 147, 156, 156, 156, 156, 160, 160, 164, 164, 164, 164, 166, 166, 203, 203, 203, 203, 256, 256, 260, 260, 260, 260, 288, 288, 315, 315, 315, 315, 326, 326, 326, 326, 346, 346, 348, 348]}}, "density_of_states": {"bin_width_cm-1": 20, "percent_of_modes": [2, 8, 6, 9, 11, 9, 7, 16, 4, 0, 5, 0, 3, 6, 1, 4, 7, 3], "percent_imaginary": 0.1}, "mean_frequency_cm-1": null, "zero_point_energy_meV_per_atom": null, "vibrational_entropy_J_per_K_mol_atoms": null, "isochoric_heat_capacity_J_per_K_mol_atoms": null}, "structure": {"cell": {"a": 6.967, "c": 17.639}, "sites": [["K", "2a", 0, 0, 0.25], ["K", "4f", "1/3", "2/3", 0.0611], ["Mo", "4f", "1/3", "2/3", 0.6616], ["Cl", "6h", -0.0046, 0.4574, 0.25], ["Cl", "12i", 0.1245, 0.3378, 0.5868]], "relaxed_in": "r²SCAN+U+rVV10 (U = 2.7 eV on Mo)", "starting_structure": "a measured one from the Crystallography Open Database"}, "ground_state": {"method": "r²SCAN+U+rVV10", "program": "our DFT code", "energy_above_hull_meV_per_atom": 16, "magnetic_order": "antiferromagnetic"}, "notes_on_the_results": {"notes": ["The force constants are from frozen waves at 4 distinct wavevectors, on a superlattice that is at least 13 Å across. One more wave was calculated, where the interpolation was imaginary.", "It isn't settled whether any mode is imaginary. The lowest calculated mode is 6i cm⁻¹ at A. That mode's stiffness is within the calculation's noise of zero. It has 58% of its kinetic energy on Cl, 23% on Mo and 19% on K, and moves the atoms mostly perpendicular to c.", "The optical frequencies at Γ are without the shift of the longitudinal modes, which takes none above the highest.", "The sums over the modes don't count as values, since they need every mode to be real, which is in doubt. With every imaginary mode taken as a real one of the same size, the sums over the zone give a mean frequency of 153 cm⁻¹, a zero-point energy of 28.4 meV per atom, and at 298 K an entropy of 39.2 and a heat capacity of 23.5 J/(K·mol of atoms). The lowest gap in the spectrum runs from 168 to 203 cm⁻¹.", "The forces are those of its calculated antiferromagnetic order at 0 K.", "The dispersion's lines are in the reciprocal axes of the conventional cell, and run from Γ up to the wave that doubles the primitive cell. A point with * is interpolated, which is least sure for the lowest branches, and can make a real mode imaginary. At ζ = 0 the longitudinal modes have their shift for that direction. A mode with * that lies below the lowest calculated one may be the interpolation's own error. Here the interpolation may well make the lowest modes too soft.", "The remaining notes are on the crystal's structure and ground state.", "Its cell's c ends 6% longer than in the measured structure from which it began, which is beyond the usual error.", "A U works against bonds between atoms of Mo or W, and favours moments in their place. In this crystal, atoms of Mo or W have moments, and their polyhedra share edges or faces. Not all such neighbours really bond. But if these do, their moments, their couplings and the gap may be false, and a form with shorter bonds may be more stable.", "The gap in r²SCAN+U+rVV10 may be too narrow, but a U on Mo or W can also open a gap in a crystal that is really a metal."]}, "run_times": {"this_property": ["Our DFT code, r²SCAN+U+rVV10 single point, 83 runs (spin-polarised): from 20 s (28 atoms, 24 k-points) to 3.8 min (84 atoms, 16 k-points) on 16 vCPUs (AMD EPYC), summing to 1.7 h.", "Our DFT code, PBEsol+U single point (28 atoms, 32 k-points, spin-polarised): 20 s on 4 vCPUs (AMD EPYC).", "Our DFT code, PBEsol+U single point (28 atoms, 54 k-points, spin-polarised): 21 s on 16 vCPUs (AMD EPYC).", "Our DFT code, PBEsol+U relaxation (28 atoms, 32 k-points, spin-polarised, 6 steps): 28 s on 16 vCPUs (AMD EPYC).", "Our DFT code, PBEsol+U single point with band energies, 2 runs (28 atoms, 54 k-points, spin-polarised): 27 s (bands at 7 k-points) and 48 s (bands at 31 k-points) on 16 vCPUs (AMD EPYC).", "Our DFT code, PBEsol+U DFPT permittivity and Born charges with their ground state (28 atoms, 32 k-points, further k-points of its own for the field's response, spin-polarised): 76 s on 16 vCPUs (AMD EPYC).", "phonopy, phonon spectrum and thermal properties from given force constants (28 atoms): 8 s on 4 vCPUs (AMD EPYC).", "phonopy, phonon density of states from given force constants (28 atoms): 4 s on 4 vCPUs (AMD EPYC).", "phonopy, phonon dispersion from given force constants (28 atoms): 3 s on 4 vCPUs (AMD EPYC).", "Together these used 27 vCPU-hours."]}}